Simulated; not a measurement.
{"formula": "Bi2NiF8", "space_group": "C2/m", "property": "phonon spectrum", "method": {"name": "harmonic phonons by finite displacements in r²SCAN+U+rVV10", "program": "Our DFT code for the forces and phonopy 4.13 for the interpolation, with our own scripts for the force constants and sums", "known_error": "In our tests of r²SCAN, 11 of 136 crystals with a measured structure had an imaginary mode, and in 7 crystals whose lowest mode was at 20i to 73i cm⁻¹, VASP's lay within 9 cm⁻¹ of it."}, "notes": ["The force constants are from frozen waves at 8 distinct wavevectors, on a superlattice that is at least 7 Å across.", "Its magnetic state has less symmetry than its space group, as has any distortion that comes with it, which can split modes, and where it makes two kinds of one named point, the softer is listed.", "The LO–TO splitting is from Born charges and ε∞ found by perturbation theory in our DFT code with PBEsol+U, on the crystal as relaxed in PBEsol+U, with a U of 6.2 eV on Ni, so the longitudinal modes and the highest frequency are less sure than the rest.", "The optical frequencies at Γ are without the shift of the longitudinal modes.", "The zone's boundary is listed only where a wave doubles the cell.", "The dispersion's lines are in the reciprocal axes of the conventional cell, and run from Γ up to the wave that doubles the primitive cell. A point with * is interpolated, which is least sure for the lowest branches, and can make a real mode imaginary. At ζ = 0 the longitudinal modes have their shift for that direction. On a superlattice under 10 Å across, a low mode with * can be off by half or more, as one was in our test of HfVGe. The moments make some equivalent directions unlike. Each line is only one of those, and its indices don't say which.", "A negative frequency is an imaginary one.", "Wavevectors q are in the reciprocal axes of the conventional cell.", "The vibrations are calculated without spin–orbit coupling, which can shift them with such heavy atoms.", "The remaining notes are on the crystal's structure and ground state.", "In our tests on five chlorides and bromides, the gap in r²SCAN with a U was up to 1.5 eV too narrow. We have tested no fluoride, whose gap may be several eV too narrow.", "With spin–orbit coupling a gap in r²SCAN+U+rVV10 is usually too narrow, so it needn't be nearer the real one than the gap without.", "r²SCAN+U+rVV10 can choose the wrong magnetic order, or give one to a crystal that really has none."], "caution": "Some of these results are doubtful; see the notes after them.", "values": {"has_imaginary_modes": true, "most_imaginary_frequency_cm-1": -14, "most_imaginary_at": "q = (1/2, 1/2, 1/2)", "highest_frequency_cm-1": 481, "optical_frequencies_at_gamma_cm-1": [59, 65, 75, 89, 129, 137, 148, 174, 178, 210, 221, 222, 235, 240, 240, 271, 273, 282, 284, 287, 314, 320, 322, 339, 345, 371, 382, 409, 422, 433], "highest_longitudinal_frequency_at_gamma_cm-1": 481, "frequencies_at_zone_boundary_cm-1": {"q = (1/2, 1/2, 1/2)": [-14, 46, 74, 89, 104, 123, 133, 143, 145, 152, 161, 181, 198, 204, 217, 224, 230, 233, 257, 275, 280, 282, 291, 294, 317, 332, 350, 374, 377, 390, 395, 426, 431], "q = (1, 0, 1/2)": [27, 46, 50, 51, 63, 75, 95, 125, 142, 172, 185, 185, 195, 196, 230, 230, 233, 264, 266, 271, 273, 304, 319, 330, 330, 342, 342, 344, 354, 400, 413, 429, 471], "q = (1, 0, 0)": [37, 39, 43, 53, 78, 89, 93, 102, 139, 170, 174, 186, 204, 205, 221, 242, 248, 264, 272, 273, 274, 283, 311, 321, 332, 334, 337, 351, 392, 396, 413, 436, 461], "q = (0, 0, 1/2)": [44, 44, 50, 55, 74, 75, 95, 102, 142, 157, 185, 188, 200, 217, 227, 235, 238, 252, 253, 287, 301, 307, 320, 326, 330, 339, 349, 351, 360, 386, 417, 425, 447], "q = (1/2, 1/2, 0)": [53, 53, 76, 87, 105, 125, 134, 145, 151, 160, 171, 192, 200, 204, 214, 221, 233, 241, 246, 253, 278, 279, 291, 303, 317, 338, 349, 367, 371, 386, 410, 424, 433]}, "dispersion_cm-1": {"(ζ, 0, 0)": {"ζ = 0": [0, 0, 0, 59, 65, 75, 89, 129, 137, 166, 174, 202, 210, 222, 224, 235, 240, 242, 273, 282, 284, 287, 314, 318, 322, 339, 345, 353, 374, 409, 415, 433, 457], "ζ = 1/2*": [21, 28, 40, 57, 61, 80, 91, 121, 138, 167, 174, 200, 204, 208, 221, 241, 246, 256, 268, 280, 281, 284, 312, 320, 325, 338, 342, 351, 382, 406, 413, 435, 459], "ζ = 1": [37, 39, 43, 53, 78, 89, 93, 102, 139, 170, 174, 186, 204, 205, 221, 242, 248, 264, 272, 273, 274, 283, 311, 321, 332, 334, 337, 351, 392, 396, 413, 436, 461]}, "(0, ζ, 0)": {"ζ = 0": [0, 0, 0, 59, 65, 75, 96, 129, 148, 174, 178, 210, 221, 222, 235, 240, 240, 271, 273, 281, 284, 287, 314, 320, 322, 323, 339, 371, 382, 409, 422, 433, 458], "ζ = 1/2*": [52, 53, 76, 86, 105, 125, 140, 141, 150, 161, 174, 185, 202, 210, 213, 215, 234, 243, 247, 253, 278, 279, 287, 302, 323, 335, 349, 364, 374, 385, 410, 428, 429], "ζ = 1": [37, 39, 43, 53, 78, 89, 93, 102, 139, 170, 174, 186, 204, 205, 221, 242, 248, 264, 272, 273, 274, 283, 311, 321, 332, 334, 337, 351, 392, 396, 413, 436, 461]}, "(0, 0, ζ)": {"ζ = 0": [0, 0, 0, 59, 65, 75, 89, 129, 137, 163, 174, 189, 210, 222, 235, 237, 240, 271, 273, 282, 284, 287, 303, 314, 322, 339, 344, 345, 371, 400, 409, 431, 433], "ζ = 1/4*": [23, 31, 42, 58, 62, 75, 92, 119, 140, 162, 174, 184, 218, 220, 224, 238, 241, 255, 258, 285, 298, 300, 317, 318, 322, 337, 347, 351, 364, 391, 415, 427, 441], "ζ = 1/2": [44, 44, 50, 55, 74, 75, 95, 102, 142, 157, 185, 188, 200, 217, 227, 235, 238, 252, 253, 287, 301, 307, 320, 326, 330, 339, 349, 351, 360, 386, 417, 425, 447]}}, "density_of_states": {"bin_width_cm-1": 25, "percent_of_modes": [1, 4, 5, 6, 5, 6, 5, 5, 8, 8, 8, 7, 6, 7, 5, 5, 5, 3, 1, 0], "percent_imaginary": 0.1}, "mean_frequency_cm-1": null, "zero_point_energy_meV_per_atom": null, "vibrational_entropy_J_per_K_mol_atoms": null, "isochoric_heat_capacity_J_per_K_mol_atoms": null}, "structure": {"cell": {"a": 13.576, "b": 3.599, "c": 5.748, "beta": 80.25}, "sites": [["Bi", "4i", 0.3343, 0, 0.6919], ["Ni", "2a", 0, 0, 0], ["F", "4i", 0.0954, 0, 0.4974], ["F", "4i", 0.145, 0, 0.0153], ["F", "4i", 0.2865, 0, 0.3305], ["F", "4i", 0.4925, 0, 0.7924]], "relaxed_in": "r²SCAN+U+rVV10 (U = 2.4 eV on Ni)", "starting_structure": "a calculated one from the Alexandria database"}, "ground_state": {"method": "r²SCAN+U+rVV10", "program": "our DFT code", "energy_above_hull_meV_per_atom": 113, "magnetic_order": "antiferromagnetic"}, "notes_on_the_results": {"notes": ["There are imaginary modes at 2 of the 8 wavevectors that were calculated. The lowest calculated mode is 14i cm⁻¹ at q = (1/2, 1/2, 1/2). It has 72% of its kinetic energy on Bi and 28% on F. F moves furthest. So the crystal would probably distort at 0 K, unless zero-point motion prevents it. Heat can make such a structure stable, which harmonic phonons can't show.", "The sums over the modes don't count as values, since they need every mode to be real. With every imaginary mode taken as a real one of the same size, the sums over the zone give a mean frequency of 236 cm⁻¹, a zero-point energy of 44.0 meV per atom, and at 298 K an entropy of 27.6 and a heat capacity of 22.0 J/(K·mol of atoms).", "The forces are those of its calculated antiferromagnetic order at 0 K."]}, "run_times": {"this_property": ["Our DFT code, r²SCAN+U+rVV10 single point, 163 runs (spin-polarised): from 11 s (22 atoms, 48 k-points) to 96 s (44 atoms, 24 k-points) on 16 vCPUs, summing to 1.8 h.", "Our DFT code, PBEsol+U single point (22 atoms, 36 k-points, spin-polarised): 24 s on 4 vCPUs (Intel Xeon).", "Our DFT code, PBEsol+U relaxation, 3 runs (22 atoms, spin-polarised): from 5 s (32 k-points, 2 steps) to 53 s (120 k-points, 2 steps) on 16 vCPUs, summing to 93 s.", "Our DFT code, PBEsol+U single point with band energies, 3 runs (22 atoms, 120 k-points, spin-polarised): from 14 s (bands at 30 k-points) to 53 s (bands at 124 k-points) on 16 vCPUs, summing to 82 s.", "Our DFT code, PBEsol+U DFPT permittivity and Born charges with their ground state (22 atoms, 32 k-points, further k-points of its own for the field's response, spin-polarised): 44 s on 16 vCPUs (AMD EPYC).", "phonopy, phonon spectrum and thermal properties from given force constants (11 atoms): 5 s on 4 vCPUs (AMD EPYC).", "phonopy, phonon density of states from given force constants (11 atoms): 7 s on 4 vCPUs (Intel Xeon).", "phonopy, phonon dispersion from given force constants (11 atoms): 2 s on 4 vCPUs (Intel Xeon).", "Together these used 29 vCPU-hours."]}}